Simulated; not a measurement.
{"formula": "ZnAl2O4", "space_group": "Fd-3m", "property": "an insulator's gap by self-consistent GW, with excitons in the screening", "method": {"name": "QSGW with the vertex, starting from the crystal as relaxed in r²SCAN", "program": "VASP 6.6.1; our DFT code", "as_run": ["QSGW with the vertex, by VASP on top of our DFT code's G₀W₀, on the structure that r²SCAN relaxed in our DFT code, without spin–orbit coupling or phonons. Starting from HSE06, the levels and orbitals are iterated in both G and the screening, first plainly and then with the attraction between electrons and holes in the screening."], "by_quantity": ["band gap, least direct gap: QSGW with the vertex"], "in_general": "Quasiparticle self-consistent GW, with a vertex that adds the attraction between electrons and holes to its screening, and so removes most of plain QSGW's excess. A like method missed measured gaps by 0.3 eV on average over 101 crystals (Großmann and colleagues, 2025). Spin–orbit coupling and phonons, which both narrow gaps, are left out. Our DFT code calculates the first step and VASP the further cycles. Our own scripts extrapolate the first step in plane waves and k-points, add the cycles' change, corrected for their coarse mesh, and interpolate onto denser bands.", "caveats": ["The vertex's step is from 8 k-points, with 42 filled bands and 29 empty ones. The numerical error is about ±0.35 eV, its largest part from the vertex's bands and cycles."]}, "notes": ["QSGW with the vertex, by VASP on top of our DFT code's G₀W₀, on the structure that r²SCAN relaxed in our DFT code, without spin–orbit coupling or phonons. Starting from HSE06, the levels and orbitals are iterated in both G and the screening, first plainly and then with the attraction between electrons and holes in the screening.", "The attraction between electrons and holes makes the electrons screen more strongly, and that is what narrows the gap."], "caution": "Some of these results are doubtful; see the notes after them.", "values": {"band_gap_by_QSGW_with_the_vertex_in_eV": 8.06, "least_direct_gap_by_QSGW_with_the_vertex_in_eV": 8.06}, "structure": {"origin_choice": 2, "cell": {"a": 8.079}, "sites": [["Zn", "8a", 0.125, 0.125, 0.125], ["Al", "16d", 0.5, 0.5, 0.5], ["O", "32e", 0.2641, 0.2641, 0.2641]], "relaxed_in": "r²SCAN", "starting_structure": "a measured one from the Crystallography Open Database"}, "notes_on_the_results": {"notes": ["Band gap by QSGW with the vertex: 8.06 eV, direct, at Γ. Other k-points, in another valley or along a flat band, lie so near an edge in energy that whether the gap is direct is too close to tell.", "Between the two edge states HSE06 gives a gap of 5.99 eV, one step of GW from it gives 7.60, QSGW gives 8.65 and QSGW with the vertex gives 8.06."], "on_the_method": {"uncertainty_of_the_calculation": {"band gap": "0.35 eV"}}}, "run_times": {"this_calculation": ["Our DFT code, G₀W₀@HSE06 quasiparticle energies with their ground state, 2 runs (14 atoms, 341 bands, 100 eV screening cutoff): 70 s (16 k-points) and 4.7 min (4×4×4 k-mesh) on 4 vCPUs (AMD EPYC).", "Our DFT code, G₀W₀@r²SCAN quasiparticle energies with their ground state, 4 runs (14 atoms, 4 k-points): from 7 s (341 bands, 100 eV screening cutoff) to 1.9 min (1,321 bands, 260 eV screening cutoff) on 4 vCPUs, summing to 3.1 min.", "Our DFT code, r²SCAN single point with band energies (14 atoms, 4×4×4 k-mesh, bands at 3 k-points): 6 s on 4 vCPUs (AMD EPYC)."]}}